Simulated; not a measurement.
{"formula": "C14H28CoN2O16P4", "space_group": "P-1", "property": "relaxed structure and formation energy", "method": {"name": "r²SCAN+rVV10", "program": "dft", "known_error": "On molecular and organic crystals with hydrogen in our tests, none with a Hubbard U, it put 14 formation energies 0.1 eV per atom below their measured enthalpies, and made volumes 5% too small, on average. Its competing phases and elements may have used any of our builds. Put on one zero, their energies agreed within 0.13 meV per atom in nine of ten, but about one magnetic run in fifty ended in another state."}, "notes": ["The hull is built from a list of measured and predicted phases of these elements, in the same method. Most of those were relaxed by a learned potential and then loosely by DFT, which in a few left the potential's cell as it was.", "In our tests the cohesive energies of 22 transition metals missed by 0.4 eV per atom on average, and a compound carries its elements' errors in proportion.", "The formation energy leaves out zero-point energy, which matters with so much hydrogen, and in our tests those of compounds rich in N–H bonds lay 0.06 to 0.19 eV per atom below their measured enthalpies.", "The cohesive energy is relative to free atoms, and not to free molecules.", "An organic compound can lie far above the hull and still keep, since its bonds change only over high barriers.", "The groups are judged by their atoms' distances, and leave out bonds to metals.", "A label such as H1 counts that element's sites, in the structure's order.", "Our list of phases has no other structure of this formula, so none was compared.", "Without a U, the gap in r²SCAN+rVV10 of a compound with moments on an open d shell can be several times too narrow.", "r²SCAN+rVV10 can choose the wrong magnetic order, or give one to a crystal that really has none."], "caution": "Some of these results are doubtful; see the notes after them.", "values": {"formation_energy_eV_per_atom": -0.865, "energy_above_hull_meV_per_atom": 74, "cohesive_energy_eV_per_atom": 4.68, "band_gap_eV": 1.97, "gap_is_direct": false, "least_direct_gap_eV": 1.98, "density_g_per_cm3": 1.84, "volume_Å3_per_atom": 9.19, "magnetic_order": "ferromagnetic", "kind_of_order_is_decided_in_this_method": false, "net_moment_μB_per_formula_unit": 3.0, "covalent_groups_of_non_metals_per_formula_unit": {"C7H10N": 2, "H2P2O7": 2, "H2O": 2}, "dimensions_of_bonding": 0, "is_polar": false, "nearest_neighbours_Å": {"H–O": 0.97, "N–H": 1.03, "H–C": 1.08, "C–C": 1.39, "P–O": 1.5, "Co–O": 2.06}, "neighbours": {"N": "3 H (1 at 1.03, 1 at 1.04 and 1 at 1.05 Å) and 1 C at 1.46 Å", "H1, H3, H5, H7, H8, H13 and H14": "1 C at 1.08 to 1.09 Å", "H2": "1 O at 1.04 Å, facing 1 O at 1.46 Å (O–H···O 179°)", "H4": "1 N at 1.03 Å, facing 1 O at 2.23 Å (N–H···O 128°)", "H6": "1 N at 1.05 Å, facing 1 O at 1.70 Å (N–H···O 171°)", "H9": "1 O at 0.98 Å, facing 1 O at 1.82 Å (O–H···O 173°)", "H10": "1 N at 1.04 Å, facing 1 O at 1.76 Å (N–H···O 168°)", "H11": "1 O at 0.97 Å, facing 1 O at 2.00 Å (O–H···O 163°)", "H12": "1 O at 1.02 Å, facing 1 O at 1.53 Å (O–H···O 170°)", "Co": "6 O (2 at 2.06, 2 at 2.07 and 2 at 2.13 Å) [CoO₆ octahedron, angles 85 to 95°]", "C1": "3 C (1 at 1.39, 1 at 1.40 and 1 at 1.49 Å)", "C2, C5, C6 and C7": "1 H at 1.08 Å and 2 C at 1.39 to 1.40 Å (C–C–C 120 to 122°)", "C3": "3 H at 1.09 Å and 1 C at 1.49 Å", "C4": "2 C at 1.39 Å and 1 N at 1.46 Å", "P1 and P2": "4 O at 1.50 to 1.63 Å", "O1 and O3": "1 P at 1.50 Å and 1 Co at 2.06 to 2.07 Å (P–O–Co 131 to 134°)", "O2": "1 H at 1.46 Å (bonded to another atom) and 1 P at 1.50 Å", "O4 and O7": "1 H at 1.02 to 1.04 Å and 1 P at 1.56 to 1.57 Å", "O5": "2 H at 0.97 and 0.98 Å (107° apart) and 1 Co at 2.13 Å", "O6": "2 P at 1.63 Å (126° apart)", "O8": "1 P at 1.50 Å"}, "lowest_mixture_of_other_formulas": [{"formula": "(NH4)2Co(H2P2O7)2·2H2O", "space_group": "P-1", "share_of_atoms": 0.6, "formation_energy_eV_per_atom": -1.466, "structure_is_from": "the Materials Project"}, {"formula": "CH4", "space_group": "I-43m", "share_of_atoms": 0.231, "formation_energy_eV_per_atom": -0.258, "structure_is_from": "the Materials Project"}, {"formula": "C", "share_of_atoms": 0.169}], "energy_above_that_mixture_meV_per_atom": 74}, "structure": {"cell": {"a": 7.397, "b": 7.347, "c": 11.54, "alpha": 96.83, "beta": 94.59, "gamma": 104.99}, "sites": [["N", "2i", 0.1916, 0.204, 0.7342], ["H", "2i", 0.0656, 0.7231, 0.6275], ["H", "2i", 0.0817, 0.5301, 0.1411], ["H", "2i", 0.1409, 0.6505, 0.3478], ["H", "2i", 0.0867, 0.0882, 0.7471], ["H", "2i", 0.1814, 0.8999, 0.3611], ["H", "2i", 0.1677, 0.3227, 0.7837], ["H", "2i", 0.2561, 0.796, 0.4796], ["H", "2i", 0.2374, 0.308, 0.289], ["H", "2i", 0.2463, 0.3557, 0.0453], ["H", "2i", 0.3172, 0.184, 0.7701], ["H", "2i", 0.3664, 0.2132, 0.0178], ["H", "2i", 0.444, 0.9039, 0.7793], ["H", "2i", 0.4938, 0.243, 0.6235], ["H", "2i", 0.5202, 0.2966, 0.4153], ["Co", "1a", 0, 0, 0], ["C", "2i", 0.0402, 0.2407, 0.5431], ["C", "2i", 0.0581, 0.2689, 0.4267], ["C", "2i", 0.1441, 0.7778, 0.4085], ["C", "2i", 0.201, 0.2307, 0.611], ["C", "2i", 0.2286, 0.2874, 0.3801], ["C", "2i", 0.3726, 0.2501, 0.5667], ["C", "2i", 0.3866, 0.2791, 0.4506], ["P", "2i", 0.2239, 0.7318, 0.861], ["P", "2i", 0.2948, 0.7868, 0.1154], ["O", "2i", 0.1055, 0.8694, 0.8626], ["O", "2i", 0.1181, 0.5242, 0.8428], ["O", "2i", 0.1375, 0.8801, 0.1195], ["O", "2i", 0.2238, 0.5712, 0.1311], ["O", "2i", 0.2429, 0.2328, 0.0011], ["O", "2i", 0.3614, 0.7791, 0.9845], ["O", "2i", 0.3711, 0.764, 0.7709], ["O", "2i", 0.4726, 0.8795, 0.1959]], "relaxed_in": "r²SCAN+rVV10", "before_relaxation": {"source": "a measured one from the Crystallography Open Database", "space_group": "P-1", "cell": {"a": 7.44, "b": 7.455, "c": 11.747, "alpha": 91.92, "beta": 94.09, "gamma": 104.67}, "sites": [["N", "2i", 0.207, 0.2408, 0.7384], ["H", "2i", 0.0407, 0.7471, 0.6184], ["H", "2i", 0.0983, 0.5282, 0.1353], ["H", "2i", 0.1174, 0.6429, 0.3587], ["H", "2i", 0.1179, 0.1434, 0.7555], ["H", "2i", 0.1609, 0.8596, 0.3555], ["H", "2i", 0.1839, 0.3446, 0.766], ["H", "2i", 0.2264, 0.7685, 0.4639], ["H", "2i", 0.2332, 0.261, 0.303], ["H", "2i", 0.234, 0.326, 0.042], ["H", "2i", 0.3168, 0.2313, 0.7692], ["H", "2i", 0.351, 0.213, 0.019], ["H", "2i", 0.437, 0.9224, 0.7884], ["H", "2i", 0.4827, 0.2501, 0.6151], ["H", "2i", 0.4974, 0.2644, 0.4185], ["Co", "1a", 0, 0, 0], ["C", "2i", 0.0508, 0.2477, 0.5468], ["C", "2i", 0.0646, 0.2529, 0.4292], ["C", "2i", 0.1297, 0.7562, 0.4033], ["C", "2i", 0.211, 0.2459, 0.6139], ["C", "2i", 0.2284, 0.2581, 0.3818], ["C", "2i", 0.3771, 0.2514, 0.568], ["C", "2i", 0.3854, 0.2589, 0.4505], ["P", "2i", 0.2269, 0.7554, 0.8583], ["P", "2i", 0.2823, 0.7633, 0.1068], ["O", "2i", 0.1083, 0.8889, 0.8644], ["O", "2i", 0.126, 0.5571, 0.8298], ["O", "2i", 0.1299, 0.8589, 0.1132], ["O", "2i", 0.2096, 0.5522, 0.1251], ["O", "2i", 0.2437, 0.2294, 0.0059], ["O", "2i", 0.349, 0.7694, 0.9792], ["O", "2i", 0.3821, 0.8127, 0.7751], ["O", "2i", 0.4576, 0.841, 0.1816]]}}, "measured": ["The calculation began from the structure of COD 2223749 (Selmi et al., Acta Crystallographica E, 2009, doi:10.1107/S1600536809044079)."], "notes_on_the_results": {"notes": ["DFT reaches this structure both by itself and after a learned potential has taken the relaxation's first steps. No distortion of lower symmetry was looked for, except any that an order of spins or orbitals brings, so the crystal may be unstable against one.", "Through its 6 O, Co shares corners with 4 P. Through its 4 O, each P shares corners with 1 Co and 1 P (P–O–P 126°). That count leaves out N and C.", "The strongest bonds, judged by their lengths, form separate CoH₈P₄O₁₆ and C₇H₁₀N groups, and the shortest contact between those is H–O at 1.46 Å. That joins two of one kind of part, and not parts of different kinds. Between atoms other than H it is O–O at 2.50 Å.", "The formation energy is relative to N₂ molecules, H₂ molecules, ferromagnetic fcc Co (lower in r²SCAN+rVV10 than its usual form), graphite, black P (measured enthalpies usually start from red P or else from white P, which lies higher) and O₂ molecules.", "The magnetic order is undecided, since the lowest states are too close to rank with confidence. The spins lie 7.3 Å or more apart and hardly couple, so they would be paramagnetic at all but the lowest temperatures.", "The band gap is indirect, from Γ to the zone-boundary point k = (0.5, −0.5, 0). Both edges of the gap belong to the minority spin. The least direct gap within one spin lies at the zone-boundary point k = (0, 0.5, −0.5). Here k is in the reciprocal axes of the conventional cell."]}, "run_times": {"relaxation_and_ground_state": ["The learned potential PET-OMat, first guess at the structure, which DFT may not use (65 atoms): 28 s on 4 vCPUs (AMD EPYC).", "r²SCAN+rVV10 single point, 19 runs: from 10 s (65 atoms, 18 k-points, spin-polarised, light settings) to 2.1 min (65 atoms, 80 k-points, spin-polarised) on 16 vCPUs, summing to 11 min.", "r²SCAN+rVV10 relaxation, 9 runs (spin-polarised): from 43 s (65 atoms, 18 k-points, 2 steps) to 3.2 min (65 atoms, 18 k-points, 13 steps) on 16 vCPUs, summing to 18 min.", "r²SCAN+rVV10 single point with band energies, 2 runs (65 atoms, 80 k-points, spin-polarised): 88 s (bands at 88 k-points) and 4.9 min (bands at 89 k-points) on 16 vCPUs.", "Together these used 9.4 vCPU-hours."]}}